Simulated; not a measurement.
{"formula": "LiAgCuBr4", "space_group": "Imma", "property": "orbital make-up of the electronic states", "method": {"name": "r²SCAN+U+rVV10 (U = 3 eV on Cu), with Löwdin's projections of the states", "program": "our DFT code", "known_error": "In our tests on eleven compounds of Cr to Ni, VASP's U, which acts on other orbitals than our DFT code's, gave the d states 1 to 9 points more of the valence edge, in one made the lowest empty state another band's, and moved the d states' centre up by up to 0.4 eV and the anion's p down by up to 0.6 in the five where those were compared, while another choice of orbitals often changes a share by 10 to 60% of itself."}, "notes": ["Our DFT code projects the states on free atoms' orbitals, made orthogonal by Löwdin's method, and our own script averages over energy, so counts and shares are approximate.", "A shell's centre is the mean energy of the middle 80% of its filled states, over all its element's atoms, and its marks are the means around their 10% and 90% points. Its count includes its share of the bonds, so a formally empty shell has one too.", "Energies are from the Fermi level, and states are counted down to −12 eV, or −17 for Br 4p. A shell may have gaps between its marks, so its centre is a mean and needn't be a level. Weight in a distant band can pull a mark far out, and the centre too.", "The U lowers the filled states of the shell that it acts on and raises the empty ones, so these figures depend on its size.", "Densities of states are of both spins, and are converged to about 5%, except beside narrow peaks and in dips. Those at the Fermi level are averaged over about 0.1 eV, so beside a steep edge they take in its tail.", "The rest of the states lies in shells that aren't named, such as most elements' outer s, or in no orbital, as between the atoms. Most metals' empty p shells aren't projected on, so their neighbours' counts and shares take in part of that weight.", "These states are calculated without spin–orbit coupling, which would split Br 4p.", "The remaining notes are on the crystal's structure and ground state.", "r²SCAN+U+rVV10 can choose the wrong magnetic order, or give one to a crystal that really has none."], "caution": "The crystal's structure or ground state is in some doubt; see the notes after the results.", "values": {"filled_shells": {"Ag 4d": {"electrons_per_atom": 9.8, "centre_eV": -2.79, "lower_mark_eV": -4.1, "upper_mark_eV": -1.2}, "Cu 3d": {"electrons_per_atom": 9.6, "centre_eV": -3.5, "lower_mark_eV": -4.7, "upper_mark_eV": -2.0}, "Br 4p": {"electrons_per_atom": 5.5, "centre_eV": -2.64, "lower_mark_eV": -4.6, "upper_mark_eV": -0.9}}, "states_at_the_fermi_level_per_eV_per_atom": 0.09, "mean_states_per_eV_per_atom_in_ranges_from_the_fermi_level": {"−1.5 to 0 eV": 0.73, "−0.3 to 0 eV": 0.26, "0 to 0.3 eV": 0.44, "0 to 1.5 eV": 0.095}, "shares_at_the_fermi_level_percent": {"Br 4p": 56, "Cu 3d": 26, "Ag 4d": 15, "the rest": 3}, "states_at_the_fermi_level_per_eV_per_atom_of_its_element": {"Ag 4d": 0.092, "Cu 3d": 0.16, "Br 4p": 0.088}}, "structure": {"cell": {"a": 8.696, "b": 8.247, "c": 9.017}, "sites": [["Li", "4c", 0.25, 0.25, 0.25], ["Ag", "4e", 0, 0.25, 0.5784], ["Cu", "4a", 0, 0, 0], ["Br", "8h", 0, 0.0359, 0.2673], ["Br", "8i", 0.2019, 0.25, 0.9722]], "relaxed_in": "r²SCAN+U+rVV10 (U = 3 eV on Cu)", "starting_structure": "a calculated one from the Alexandria database"}, "ground_state": {"method": "r²SCAN+U+rVV10", "program": "our DFT code", "energy_above_hull_meV_per_atom": 49, "magnetic_order": "antiferromagnetic"}, "notes_on_the_results": {"notes": ["Within 1.5 eV of the Fermi level the density of states, per eV and atom and averaged over about 0.1 eV, is highest (1.53) at the lower end of that range. Within 1.5 eV of the Fermi level it is lowest (0.000) at +1.45 eV.", "The remaining notes are on the crystal's structure and ground state.", "The crystal's relaxation moved far from the starting structure.", "The electrons with a U may settle in several states, and this is the lowest that a search found in this cell.", "The crystal comes out as a metal with its U, which suits insulators: a U favours moments, and an order of charges or orbitals that would open a gap can be missed."]}, "run_times": {"this_property": ["Our DFT code, r²SCAN+U+rVV10 single point with density of states (28 atoms, 80 k-points, 8×8×8 k-mesh for the density of states, spin-polarised): 5.0 min on 16 vCPUs (Intel Xeon)."]}}